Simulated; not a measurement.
{"formula": "NH4BAsO4F", "space_group": "Cc", "property": "Raman spectrum", "method": {"name": "harmonic modes at Γ, from force constants by displacements in r²SCAN+rVV10, and Born charges and Raman tensors by perturbation theory in r²SCAN, with Placzek's formula for a powder's areas at 532 nm and 300 K, off resonance", "program": "The DFT code, with our own scripts for the modes, their symmetries and their areas", "known_error": "In our tests on 40 insulators, half of 110 measured Raman lines were met within 1.4%, and nine in ten within 7%; the line of largest area was the one that is measured strongest in 8 of 10 crystals (whose spectra we took from memory), and no efficiency was set against a measured one."}, "notes": ["Strongest means of largest area. Widths aren't calculated, and a narrow line may stand taller.", "Only a few kinds of bond are examined in naming a mode's motion, so it may also stretch others.", "Polar modes are given at their transverse frequencies, with only the Raman area that is scattered within about 15 cm⁻¹ of those. Their longitudinal and oblique waves scatter at other frequencies, and are left out of the lines, the total and the shares.", "Stability away from Γ wasn't calculated.", "The remaining notes are on the crystal's structure and ground state.", "The gap in r²SCAN+rVV10 is typically 20 to 30% too narrow, by our tests."], "caution": "Some of these results are doubtful; see the notes after them.", "values": {"lines_allowed_by_symmetry": 69, "strongest_line_cm-1": 502, "strongest_line_percent_of_area": 8, "strongest_line_efficiency_1e-9_per_cm_per_sr": 31, "total_efficiency_1e-9_per_cm_per_sr": 410, "lines": [{"frequency_cm-1": 53, "symmetry": "A″", "area_percent_of_strongest": 3, "kinetic_energy_and_motion": "As 45%, O 40%"}, {"frequency_cm-1": 53, "symmetry": "A′", "area_percent_of_strongest": 8, "kinetic_energy_and_motion": "As 47%, O 38%"}, {"frequency_cm-1": 81, "symmetry": "A″", "area_percent_of_strongest": "<1", "kinetic_energy_and_motion": "As 45%, O 36%"}, {"frequency_cm-1": 126, "symmetry": "A″", "area_percent_of_strongest": 4, "kinetic_energy_and_motion": "O 33%, N 31%, F 20%"}, {"frequency_cm-1": 128, "symmetry": "A′", "area_percent_of_strongest": 12, "kinetic_energy_and_motion": "O 57%, N 21%"}, {"frequency_cm-1": 144, "symmetry": "A″", "area_percent_of_strongest": 7, "kinetic_energy_and_motion": "O 63%, F 29%; turns BO₃F groups"}, {"frequency_cm-1": 145, "symmetry": "A′", "area_percent_of_strongest": 11, "kinetic_energy_and_motion": "N 35%, O 34%, F 19%"}, {"frequency_cm-1": 161, "symmetry": "A′", "area_percent_of_strongest": 8, "kinetic_energy_and_motion": "F 42%, N 26%, O 22%"}, {"frequency_cm-1": 169, "symmetry": "A″", "area_percent_of_strongest": 20, "kinetic_energy_and_motion": "N 62%, H 18%; shifts NH₄ groups"}, {"frequency_cm-1": 187, "symmetry": "A″", "area_percent_of_strongest": 22, "kinetic_energy_and_motion": "N 32%, F 30%, O 24%"}, {"frequency_cm-1": 190, "symmetry": "A′", "area_percent_of_strongest": 10, "kinetic_energy_and_motion": "N 45%, O 21%, H 17%; shifts NH₄ groups"}, {"frequency_cm-1": 236, "symmetry": "A′", "area_percent_of_strongest": 30, "kinetic_energy_and_motion": "N 51%, O 19%; shifts NH₄ groups"}, {"frequency_cm-1": 248, "symmetry": "A″", "area_percent_of_strongest": 15, "kinetic_energy_and_motion": "O 43%, F 31%"}, {"frequency_cm-1": 258, "symmetry": "A′", "area_percent_of_strongest": 8, "kinetic_energy_and_motion": "F 34%, O 22%, N 19%"}, {"frequency_cm-1": 259, "symmetry": "A″", "area_percent_of_strongest": 3, "kinetic_energy_and_motion": "N 44%, H 20%, O 19%"}, {"frequency_cm-1": 268, "symmetry": "A′", "area_percent_of_strongest": 30, "kinetic_energy_and_motion": "O 78%"}, {"frequency_cm-1": 273, "symmetry": "A″", "area_percent_of_strongest": 24, "kinetic_energy_and_motion": "O 54%, N 18%"}, {"frequency_cm-1": 292, "symmetry": "A′", "area_percent_of_strongest": 16, "kinetic_energy_and_motion": "O 59%"}, {"frequency_cm-1": 299, "symmetry": "A″", "area_percent_of_strongest": 17, "kinetic_energy_and_motion": "O 57%, N 21%"}, {"frequency_cm-1": 347, "symmetry": "A′", "area_percent_of_strongest": 3, "kinetic_energy_and_motion": "O 28%, H 25%, As 24%"}, {"frequency_cm-1": 356, "symmetry": "A″", "area_percent_of_strongest": 4, "kinetic_energy_and_motion": "H 35%, O 29%, As 17%"}, {"frequency_cm-1": 387, "symmetry": "A′", "area_percent_of_strongest": 17, "kinetic_energy_and_motion": "H 46%, O 41%"}, {"frequency_cm-1": 388, "symmetry": "A″", "area_percent_of_strongest": 6, "kinetic_energy_and_motion": "H 41%, O 38%, As 15%"}, {"frequency_cm-1": 399, "symmetry": "A′", "area_percent_of_strongest": 11, "kinetic_energy_and_motion": "O 56%, H 24%"}, {"frequency_cm-1": 401, "symmetry": "A″", "area_percent_of_strongest": 9, "kinetic_energy_and_motion": "O 66%, H 22%; bends BO₃F groups"}, {"frequency_cm-1": 407, "symmetry": "A″", "area_percent_of_strongest": "<1", "kinetic_energy_and_motion": "H 77%; turns NH₄ groups"}, {"frequency_cm-1": 408, "symmetry": "A′", "area_percent_of_strongest": 2, "kinetic_energy_and_motion": "H 77%, O 17%; turns NH₄ groups"}, {"frequency_cm-1": 425, "symmetry": "A″", "area_percent_of_strongest": 3, "kinetic_energy_and_motion": "O 30%, As 24%, H 20%"}, {"frequency_cm-1": 427, "symmetry": "A′", "area_percent_of_strongest": 8, "kinetic_energy_and_motion": "O 29%, As 25%, F 20%"}, {"frequency_cm-1": 454, "symmetry": "A″", "area_percent_of_strongest": 6, "kinetic_energy_and_motion": "H 81%; turns NH₄ groups"}, {"frequency_cm-1": 454, "symmetry": "A′", "area_percent_of_strongest": 8, "kinetic_energy_and_motion": "H 83%; turns NH₄ groups"}, {"frequency_cm-1": 502, "symmetry": "A′", "area_percent_of_strongest": 100, "kinetic_energy_and_motion": "O 73%, As 17%"}, {"frequency_cm-1": 506, "symmetry": "A″", "area_percent_of_strongest": 25, "kinetic_energy_and_motion": "O 72%, As 16%"}, {"frequency_cm-1": 574, "symmetry": "A′", "area_percent_of_strongest": 30, "kinetic_energy_and_motion": "O 87%; bends BO₃F groups"}, {"frequency_cm-1": 574, "symmetry": "A″", "area_percent_of_strongest": 9, "kinetic_energy_and_motion": "O 86%; bends BO₃F groups"}, {"frequency_cm-1": 589, "symmetry": "A′", "area_percent_of_strongest": 99, "kinetic_energy_and_motion": "O 55%, F 34%; bends BO₃F groups"}, {"frequency_cm-1": 590, "symmetry": "A″", "area_percent_of_strongest": 25, "kinetic_energy_and_motion": "O 56%, F 33%; bends BO₃F groups"}, {"frequency_cm-1": 806, "symmetry": "A″", "area_percent_of_strongest": 17, "kinetic_energy_and_motion": "O 70%, B 16%; bends BO₃F groups"}, {"frequency_cm-1": 806, "symmetry": "A′", "area_percent_of_strongest": 21, "kinetic_energy_and_motion": "O 70%, B 16%; bends BO₃F groups"}, {"frequency_cm-1": 829, "symmetry": "A′", "area_percent_of_strongest": 22, "kinetic_energy_and_motion": "O 72%; bends BO₃F groups"}, {"frequency_cm-1": 830, "symmetry": "A″", "area_percent_of_strongest": 26, "kinetic_energy_and_motion": "O 73%; bends BO₃F groups"}, {"frequency_cm-1": 893, "symmetry": "A′", "area_percent_of_strongest": 86, "kinetic_energy_and_motion": "O 70%, B 18%; stretches As–O"}, {"frequency_cm-1": 900, "symmetry": "A″", "area_percent_of_strongest": 12, "kinetic_energy_and_motion": "B 67%, O 32%; stretches B–O antisymmetrically"}, {"frequency_cm-1": 904, "symmetry": "A′", "area_percent_of_strongest": 27, "kinetic_energy_and_motion": "B 57%, O 39%; stretches B–O antisymmetrically"}, {"frequency_cm-1": 922, "symmetry": "A″", "area_percent_of_strongest": 6, "kinetic_energy_and_motion": "O 86%; stretches As–O"}, {"frequency_cm-1": 928, "symmetry": "A″", "area_percent_of_strongest": "<1", "kinetic_energy_and_motion": "B 58%, O 41%; stretches B–O antisymmetrically"}, {"frequency_cm-1": 928, "symmetry": "A′", "area_percent_of_strongest": 11, "kinetic_energy_and_motion": "B 58%, O 41%; stretches B–O antisymmetrically"}, {"frequency_cm-1": 953, "symmetry": "A′", "area_percent_of_strongest": 41, "kinetic_energy_and_motion": "O 77%; stretches B–O"}, {"frequency_cm-1": 962, "symmetry": "A″", "area_percent_of_strongest": 1, "kinetic_energy_and_motion": "O 64%; stretches As–O"}, {"frequency_cm-1": 1058, "symmetry": "A′", "area_percent_of_strongest": 4, "kinetic_energy_and_motion": "B 71%, O 16%; stretches B–F"}, {"frequency_cm-1": 1118, "symmetry": "A″", "area_percent_of_strongest": 3, "kinetic_energy_and_motion": "B 68%, O 18%; stretches B–F"}, {"frequency_cm-1": 1441, "symmetry": "A′", "area_percent_of_strongest": 10, "kinetic_energy_and_motion": "H 87%; bends NH₄ groups"}, {"frequency_cm-1": 1442, "symmetry": "A″", "area_percent_of_strongest": 5, "kinetic_energy_and_motion": "H 87%; bends NH₄ groups"}, {"frequency_cm-1": 1472, "symmetry": "A′", "area_percent_of_strongest": 2, "kinetic_energy_and_motion": "H 87%; bends NH₄ groups"}, {"frequency_cm-1": 1473, "symmetry": "A″", "area_percent_of_strongest": 3, "kinetic_energy_and_motion": "H 87%; bends NH₄ groups"}, {"frequency_cm-1": 1527, "symmetry": "A′", "area_percent_of_strongest": 3, "kinetic_energy_and_motion": "H 87%; bends NH₄ groups"}, {"frequency_cm-1": 1540, "symmetry": "A″", "area_percent_of_strongest": "<1", "kinetic_energy_and_motion": "H 88%; bends NH₄ groups"}, {"frequency_cm-1": 1730, "symmetry": "A″", "area_percent_of_strongest": "<1", "kinetic_energy_and_motion": "H 100%; bends NH₄ groups"}, {"frequency_cm-1": 1730, "symmetry": "A′", "area_percent_of_strongest": 5, "kinetic_energy_and_motion": "H 100%; bends NH₄ groups"}, {"frequency_cm-1": 1744, "symmetry": "A′", "area_percent_of_strongest": 2, "kinetic_energy_and_motion": "H 100%; bends NH₄ groups"}, {"frequency_cm-1": 1744, "symmetry": "A″", "area_percent_of_strongest": 4, "kinetic_energy_and_motion": "H 100%; bends NH₄ groups"}, {"frequency_cm-1": 3181, "symmetry": "A′", "area_percent_of_strongest": 69, "kinetic_energy_and_motion": "H 91%; stretches N–H antisymmetrically"}, {"frequency_cm-1": 3181, "symmetry": "A″", "area_percent_of_strongest": 76, "kinetic_energy_and_motion": "H 91%; stretches N–H antisymmetrically"}, {"frequency_cm-1": 3192, "symmetry": "A′", "area_percent_of_strongest": 90, "kinetic_energy_and_motion": "H 96%; stretches N–H"}, {"frequency_cm-1": 3208, "symmetry": "A″", "area_percent_of_strongest": 21, "kinetic_energy_and_motion": "H 96%; stretches N–H"}, {"frequency_cm-1": 3304, "symmetry": "A′", "area_percent_of_strongest": 58, "kinetic_energy_and_motion": "H 94%; stretches N–H"}, {"frequency_cm-1": 3306, "symmetry": "A″", "area_percent_of_strongest": 32, "kinetic_energy_and_motion": "H 94%; stretches N–H"}, {"frequency_cm-1": 3481, "symmetry": "A′", "area_percent_of_strongest": 56, "kinetic_energy_and_motion": "H 93%; stretches N–H antisymmetrically"}, {"frequency_cm-1": 3496, "symmetry": "A″", "area_percent_of_strongest": "<1", "kinetic_energy_and_motion": "H 92%; stretches N–H antisymmetrically"}], "optical_modes_by_where_symmetry_allows_them": {"Raman and infrared": "34A′ + 35A″"}, "mean_electronic_permittivity": 2.52}, "structure": {"cell": {"a": 4.404, "b": 8.079, "c": 12.468, "beta": 90.15}, "sites": [["N", "4a", 0, 0.1487, 0], ["H", "4a", 0.0365, 0.1545, 0.0807], ["H", "4a", 0.1773, 0.0856, -0.0357], ["H", "4a", 0.302, 0.4137, 0.4836], ["H", "4a", 0.487, 0.2334, 0.468], ["B", "4a", 0.1101, 0.16, 0.6948], ["As", "4a", 0.103, 0.4826, 0.7777], ["O", "4a", 0.2764, 0.3104, 0.7271], ["O", "4a", 0.3341, 0.0264, 0.6831], ["O", "4a", 0.3821, 0.3714, 0.2774], ["O", "4a", 0.4837, 0.0305, 0.4025], ["F", "4a", 0.4752, 0.3223, 0.0936]], "relaxed_in": "r²SCAN+rVV10", "starting_structure": "a measured one from the Crystallography Open Database"}, "ground_state": {"method": "r²SCAN+rVV10", "program": "dft", "energy_above_hull_meV_per_atom": 20, "magnetic_order": "none"}, "notes_on_the_results": {"notes": ["The line at 589 cm⁻¹ is 99% as strong as the strongest, so a small error could make them change places.", "In the vibration at 502 cm⁻¹, with the largest move of an atom taken as 0.1 Å, the first-order changes of length include +0.03 to +0.04 Å for B–O (1.46 to 1.47 Å long) and 0.00 to +0.06 Å for As–O (1.65 to 1.71 Å long, and changing most at 1.71).", "For the three strongest lines, the sites with at least 15% of the kinetic energy are: O1 (34%), O2 (32%) and As (17%) in the A′ line at 502 cm⁻¹; O3 (35%), F (34%) and O1 (16%) in the A′ line at 589 cm⁻¹; H2 (55%) and H4 (40%) in the A′ line at 3192 cm⁻¹. An element's sites are numbered in the structure's order."]}, "run_times": {"this_property": ["r²SCAN+rVV10 finite-difference Γ-point phonons with their ground state (24 atoms, 50 k-points): 3.6 min on 16 vCPUs (AMD EPYC).", "r²SCAN DFPT permittivity and Born charges with their ground state (24 atoms, 50 k-points, further k-points of its own for the field's response): 15 s on 16 vCPUs (AMD EPYC).", "r²SCAN DFPT Raman tensors and χ⁽²⁾ with their ground state (24 atoms, 12 k-points, 54-point k-mesh for the density and further k-points of its own for the field's response): 84 s on 16 vCPUs (Intel Xeon).", "Together these used 85 vCPU-minutes."]}}